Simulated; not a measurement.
{"formula": "Cs3SrCu2(SCN)7", "space_group": "I-42m", "property": "elastic stiffness", "method": {"name": "r²SCAN, from the stresses under small strains with the atoms relaxed, at 0 K", "program": "dft", "known_error": "In our tests of r²SCAN on semiconductors and insulators without moments, the bulk modulus was typically 6% from the measured one (167 crystals), and the shear modulus 4%, mostly too high (57)."}, "notes": ["The remaining notes are on the crystal's structure and ground state.", "r²SCAN puts Cu's and Ag's filled d levels too high, so such a compound's gap is typically 0.6 to 1.1 eV too narrow, and can close."], "caution": "Some of these results are doubtful; see the notes after them.", "structure": {"cell": {"a": 10.842, "c": 19.944}, "sites": [["Cs", "4c", 0, 0.5, 0], ["Cs", "8i", 0.2356, 0.2356, 0.2014], ["Sr", "4e", 0, 0, 0.4046], ["Cu", "8i", 0.1465, 0.1465, 0.9026], ["C", "4e", 0, 0, 0.2069], ["C", "8i", 0.2107, 0.2107, 0.5041], ["C", "16j", 0.0748, 0.316, 0.355], ["N", "4e", 0, 0, 0.2656], ["N", "8i", 0.1346, 0.1346, 0.4988], ["N", "16j", 0.0021, 0.2365, 0.3605], ["S", "4e", 0, 0, 0.1238], ["S", "8i", 0.1828, 0.1828, 0.0145], ["S", "16j", 0.0726, 0.3235, 0.848]], "relaxed_in": "r²SCAN", "starting_structure": "a calculated one from the Materials Project"}, "values": {"bulk_modulus_GPa": null, "shear_modulus_GPa": null, "young_modulus_GPa": null, "poisson_ratio": null, "elastically_stable": null, "elastic_constants_GPa": null, "density_g_per_cm3": 2.89}, "measured": ["Measured on Cs3Cu2Sr(CNS)7 (tetragonal): density 2.882 g/cm³ (single crystal)."], "ground_state": {"method": "r²SCAN", "program": "dft", "energy_above_hull_meV_per_atom": 147, "magnetic_order": "none"}, "notes_on_the_results": {"notes": ["A strain of about 1% moves atoms by up to 0.17 Å, too far for the stresses to be taken as linear in it, so there are no reliable elastic constants. The crystal is very soft along that motion, or unstable. Atoms of the site Cs1, counting that element's sites in the structure's order, move furthest, one of them roughly along b, under the strain ε₂ = −1%, ε₅ = +1.5% (x along a and y in the plane of a and b).", "A linear fit to the stresses all the same gives, in GPa, C₁₁ = 30.7, C₁₂ = 20.3, C₁₃ = 12.2, C₃₃ = 28.1, C₄₄ = 1.8, C₆₆ = 14.1 (atoms relaxed under strains of about 1%, x along a and y in the plane of a and b). Hill's mean of those gives a bulk modulus of 19.7 GPa and a shear modulus of 4.9 GPa. These numbers may be far off, and don't count as results."]}, "run_times": {"this_property": ["r²SCAN relaxation in a fixed cell for the elastic constants, 4 runs (54 atoms, 16 k-points): from 54 s to 2.4 min (both of those: 7 steps) on 16 vCPUs, summing to 6.2 min."]}}